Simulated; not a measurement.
{"formula": "Cr2Se2BrCl", "space_group": "Pmm2", "property": "orbital make-up of the electronic states", "method": {"name": "r²SCAN+rVV10, with Löwdin's projections of the states", "program": "our DFT code", "known_error": "In our tests on 61 crystals, our DFT code and VASP agreed within 0.05 eV on a centre and 1 point on a share nine times in ten, but another choice of orbitals often changes a share by 10 to 60% of itself, and typically moves a centre by 0.1 eV, or by 0.3 for an early metal's d and 0.7 for a metal's p."}, "notes": ["Our DFT code projects the states on free atoms' orbitals, made orthogonal by Löwdin's method, and our own script averages over energy, so counts and shares are approximate.", "A shell's centre is the mean energy of the middle 80% of its filled states, over all its element's atoms, and its marks are the means around their 10% and 90% points. Its count includes its share of the bonds, so a formally empty shell has one too.", "Energies are from the valence-band top, and states are counted down to −17 eV. A shell may have gaps between its marks, so its centre is a mean and needn't be a level. Weight in a distant band can pull a mark far out, and the centre too.", "The shares of the highest filled and the lowest empty state are means over any states that are degenerate with them. Those within 0.3 eV can differ, since a flatter band nearby can outweigh that state.", "The rest of the states lies in shells that aren't named, such as most elements' outer s, or in no orbital, as between the atoms. Most metals' empty p shells aren't projected on, so their neighbours' counts and shares take in part of that weight.", "These states are calculated without spin–orbit coupling, which would split Br 4p and Se 4p.", "The remaining notes are on the crystal's structure and ground state.", "Without a U, the gap in r²SCAN+rVV10 of a compound with moments on an open d shell can be several times too narrow.", "r²SCAN+rVV10 can choose the wrong magnetic order, or give one to a crystal that really has none."], "caution": "The crystal's structure or ground state is in some doubt; see the notes after the results.", "values": {"filled_shells": {"Cr 3d": {"electrons_per_atom": 4.7, "centre_eV": -2.17, "lower_mark_eV": -4.9, "upper_mark_eV": -0.8}, "Se 4p": {"electrons_per_atom": 4.5, "centre_eV": -2.78, "lower_mark_eV": -4.9, "upper_mark_eV": -0.9}, "Br 4p": {"electrons_per_atom": 5.4, "centre_eV": -2.73, "lower_mark_eV": -4.4, "upper_mark_eV": -0.9}, "Cl 3p": {"electrons_per_atom": 5.4, "centre_eV": -3.37, "lower_mark_eV": -4.7, "upper_mark_eV": -1.4}}, "shares_within_0.3_eV_of_the_valence_band_top_percent": {"Se 4p": 45, "Cr 3d": 25, "Br 4p": 19, "Cl 3p": 10, "the rest": 2}, "shares_within_0.3_eV_of_the_conduction_band_bottom_percent": {"Cr 3d": 72, "Se 4p": 11, "Br 4p": 3, "Cl 3p": 3, "the rest": 12}, "shares_of_the_highest_filled_state_percent": {"Se 4p": 69, "Br 4p": 12, "Cr 3d": 12, "Cl 3p": 7, "the rest": 1}, "shares_of_the_lowest_empty_state_percent": {"Cr 3d": 77, "Cl 3p": 2, "Se 4p": 2, "Br 4p": 2, "the rest": 16}, "other_spins_edge_below_the_valence_band_top_eV": 0.04, "other_spins_edge_above_the_conduction_band_bottom_eV": 1.42, "top_and_bottom_have_opposite_spins": true}, "structure": {"cell": {"a": 3.565, "b": 5.037, "c": 7.513}, "sites": [["Cr", "1a", 0, 0, 0], ["Cr", "1d", 0.5, 0.5, 0.2851], ["Se", "1b", 0, 0.5, 0.0516], ["Se", "1c", 0.5, 0, 0.2344], ["Br", "1b", 0, 0.5, 0.5192], ["Cl", "1c", 0.5, 0, 0.7893]], "relaxed_in": "r²SCAN+rVV10", "starting_structure": "a calculated one, made by putting other elements into a structure from the Materials Project or the Crystallography Open Database and relaxing it with the learned potential PET-OMat"}, "ground_state": {"method": "r²SCAN+rVV10", "program": "our DFT code", "energy_above_hull_meV_per_atom": 17, "magnetic_order": "ferromagnetic", "kind_of_order_is_decided_in_this_method": false}, "notes_on_the_results": {"notes": ["The remaining notes are on the crystal's structure and ground state.", "Another structure of this formula, one from our own calculations in space group P3m1, lies 16 meV per atom below the crystal.", "The magnetic order is undecided, since the lowest states are too close to rank with confidence.", "The gap depends on the order: in r²SCAN+rVV10 and on the same k-points, another state, with opposed spins and no net moment, has a gap that is 0.06 eV wider."]}, "run_times": {"this_property": ["Our DFT code, r²SCAN+rVV10 single point with density of states (6 atoms, 192 k-points, 1,408-point k-mesh for the density of states, spin-polarised): 68 s on 16 vCPUs (Intel Xeon)."]}}